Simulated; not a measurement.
{"material": "amorphous Ge₂₉Se₄₆S₂₅", "nominal_atomic_percent": {"Ge": 29.0, "S": 25.0, "Se": 46.0}, "how_its_cells_were_made": "A learned potential (a NEP) cooled 6 melts of about 100 atoms (starting temperature 1200 K) at 0.7 K/ps, under 0.3 GPa, and another, PET-MAD, annealed them. VASP, in r²SCAN+rVV10 without spin, then relaxed each glass's atoms and volume at 0 K. The melts were cooled under a load, which was chosen to bring six trial glasses near their measured densities. So fast a quench leaves more disorder than a real glass has, and the composition may really crystallise or unmix.", "cell": "Number 5 of 6. One cell's values scatter about the glass's.", "atoms_in_the_cell": {"Ge": 29, "S": 25, "Se": 46}, "structure": {"method": "A learned potential's quench, last relaxed in r²SCAN+rVV10 by our DFT code.", "cubic_cell_side_angstrom": 14.443, "positions_angstrom": {"Ge": [[9.92, 2.0, 1.04], [3.0, 11.85, 9.65], [3.18, 14.35, 7.08], [14.07, 10.63, 10.71], [10.85, 10.45, 0.76], [8.6, 0.82, 12.33], [7.96, 6.65, 11.91], [4.96, 3.03, 6.99], [0.15, 3.75, 8.7], [13.0, 3.91, 1.05], [7.36, 3.69, 13.88], [12.63, 1.42, 6.77], [13.93, 6.53, 6.93], [11.87, 2.57, 4.04], [7.77, 8.37, 9.61], [1.87, 9.7, 1.2], [14.19, 11.77, 0.43], [10.06, 9.01, 3.39], [11.24, 7.04, 5.63], [10.06, 0.27, 8.96], [2.42, 11.29, 5.6], [1.39, 6.07, 1.07], [7.5, 1.61, 7.93], [5.77, 12.03, 5.0], [0.79, 9.53, 7.55], [1.56, 4.25, 11.67], [4.58, 12.13, 0.4], [10.8, 8.82, 11.6], [5.63, 12.97, 12.15]], "S": [[7.99, 6.14, 9.72], [3.01, 2.03, 6.43], [8.59, 3.05, 12.12], [0.21, 9.7, 14.13], [4.68, 5.24, 6.92], [0.26, 4.47, 6.62], [11.99, 4.49, 2.94], [1.16, 7.48, 8.18], [2.94, 10.47, 7.75], [6.49, 5.62, 13.2], [6.19, 9.0, 8.14], [1.85, 10.62, 11.13], [4.15, 10.64, 4.37], [2.45, 13.96, 9.23], [12.16, 12.26, 1.13], [2.41, 2.85, 13.17], [10.87, 9.41, 5.39], [12.01, 6.89, 7.9], [0.35, 2.66, 1.39], [2.21, 3.95, 9.57], [13.54, 7.18, 4.89], [2.99, 6.48, 13.97], [6.41, 13.32, 3.27], [6.68, 0.3, 11.32], [6.93, 8.85, 6.24]], "Se": [[9.05, 10.85, 2.27], [13.68, 11.05, 8.4], [10.08, 10.64, 12.95], [10.24, 6.73, 12.62], [0.65, 9.79, 5.2], [3.37, 5.45, 5.15], [6.86, 8.74, 11.75], [13.79, 1.32, 4.69], [1.74, 4.08, 2.39], [8.8, 0.11, 0.13], [6.86, 2.3, 5.76], [11.7, 8.48, 1.69], [9.46, 2.56, 8.9], [11.05, 3.12, 6.18], [12.99, 4.87, 10.07], [5.55, 2.26, 14.38], [4.41, 2.37, 12.33], [13.7, 5.95, 0.06], [4.5, 13.65, 2.26], [1.63, 13.49, 5.53], [0.27, 13.35, 13.15], [13.79, 3.42, 11.76], [10.49, 14.29, 11.27], [1.97, 6.58, 12.04], [7.36, 7.1, 1.74], [5.26, 11.49, 10.3], [1.63, 7.84, 2.66], [13.15, 8.48, 11.27], [5.6, 2.38, 9.14], [9.89, 9.43, 9.45], [6.77, 11.85, 13.9], [10.48, 0.93, 3.05], [11.72, 2.56, 14.04], [5.22, 13.17, 7.04], [8.57, 3.91, 1.45], [5.2, 7.47, 2.5], [8.71, 7.05, 3.68], [13.03, 12.47, 11.83], [3.58, 13.5, 13.18], [11.57, 13.81, 7.36], [8.05, 13.76, 8.14], [4.07, 9.82, 0.32], [13.96, 1.48, 8.69], [1.36, 11.81, 2.2], [4.65, 5.25, 3.21], [7.75, 10.82, 5.66]]}}, "density": {"method": "The volume that VASP's r²SCAN+rVV10 gave after the learned potential's quench.", "known_error": "It was about 4% under the measured density in 32 chalcogenide glasses and films.", "g_per_cm3": 3.6}, "thermal_conductivity": {"method": "Calculated by the harmonic theory of Allen and Feldman, in r²SCAN+rVV10 without spin, by our plane-wave PAW DFT code. That relaxed the cell's atoms again at its volume, to 0.003 eV/Å, and found its force constants by perturbation theory, at 300 eV and Γ. They were interpolated to 4×4×4 wavevectors, with the long-ranged forces of the Born charges. A mode's diffusivity sums its couplings to the others by the heat flux, and we gave that sum's delta function a Gaussian's standard deviation of 0.5 meV, which is four spacings of the lower half of the modes. The modes have Bose–Einstein statistics, and the structure is frozen at every temperature. Anharmonicity, the long free paths of sound waves, any electrons' heat and a film's interfaces are left out.", "known_error": "It usually reads low, and it failed its check on changes. For about 35 chalcogenide glasses and films at room temperature, it gave a median of about 0.75 of the measured value, and 0.6 to 1.15 for eight in ten. Most bulk selenides read about 0.7, as did Ge₂Sb₂Te₅, the best-measured film, while one laboratory's films and two Te-rich glasses mostly read high. It followed the changes among bulk Ge–Ga–Se glasses, but among like tellurides it did worse than assuming none. Other temperatures are unchecked, and many such glasses soften or crystallise below 600 K.", "at_300_k_w_per_m_k": 0.145, "along_x_y_and_z_at_300_k_w_per_m_k": [0.149, 0.108, 0.177], "by_temperature_w_per_m_k": {"100 K": 0.126, "150 K": 0.136, "200 K": 0.141, "250 K": 0.143, "300 K": 0.145, "400 K": 0.146, "500 K": 0.147, "600 K": 0.147}}, "dielectric_response": {"method": "Perturbation theory in r²SCAN+rVV10 by our DFT code, on one shifted k-point, with the ions' part from the harmonic modes at Γ. One soft mode can dominate that part in a cell.", "known_error": "These weren't checked against measurements, and defect levels in a quenched cell's gap can inflate them. In 99 chalcogenide cells the electronic constant was a median 6% above that of a method in VASP, and the static one 9%.", "electronic_dielectric_constant": 5.54, "static_dielectric_constant": 7.53, "mean_born_charges_e": {"Ge": 2.41, "S": -1.31, "Se": -0.81}}, "run_times": ["r²SCAN+rVV10 relaxation, perturbation theory with a field and Allen–Feldman sums in our DFT code (100 atoms): 946 s on 16 vCPUs (AMD EPYC)."]}